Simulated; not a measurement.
{"material": "amorphous As₅₀Se₅₀", "family": "infrared chalcogenide glasses", "design": {"base": "As", "second": "Se", "second_percent": 50, "third": null, "third_percent": 0, "fourth": null, "fourth_percent": 0}, "nominal_atomic_percent": {"As": 50.0, "Se": 50.0}, "method": "One cell of this glass, which learned potentials quenched from the melt and DFT then relaxed. One cell's values scatter about the glass's. The melts were cooled under a load, which was chosen to bring six trial glasses near their measured densities. So fast a quench leaves more disorder than a real glass has, and the composition may really crystallise or unmix. VASP then calculated the cells in r²SCAN+rVV10 at one k-point, without spin. A cell counts as relaxed if no force is over 0.15 eV/Å. A learned potential proposes how the ions follow a strain or a field, and directions in which it slides are pinned. That can leave one cell's modulus a fifth too high. The moduli are Voigt's averages, an upper bound. Neighbours are counted within 0.4 Å of the sum of their covalent radii but not across four-membered rings, and their means are over the atoms. The mean bond length averages each kind of bond's median. The formation energy is from the elements' crystals and molecules, whose runs had their own cutoff and k-meshes, with no correction. The electrons' responses are plain r²SCAN's. The spectrum is of independent electrons on a finer mesh, with the empty bands raised by HSE06's shift. Tauc's line is fitted where α is 100,000 to 400,000 per cm. The index is at 1550 nm, from that spectrum alone. The index leaves out the defects' absorption, below the Tauc gap or under 0.25 eV in r²SCAN. A nearly gapless cell's index can be a fifth from the others'.", "check_against_measurements": {"summary": "Against measurements on chalcogenide films and glasses, this method's mean error, and its root-mean-square error in a change, were: density 3% low and 4% (32 cases, and 1 with no value); Young's modulus 14% low and 20% (32 cases); index 7% high and 11% (18 cases); dielectric constant κ 4% high and 24% (8 cases, and 2 with no value); Tauc gap 22% low and 29% (27 cases). Over amorphous materials of all sorts, they were 1% high and 2% for 50 bond lengths, and 1% high and 13% for 53 coordination numbers. Between like materials the Tauc gap did no better than predicting no change. There were too few cases to judge dielectric constant κ. No formation energy or thermal conductivity was compared.", "properties": {"density": {"bar": "met", "least_change_taken_as_resolved": "10%"}, "Young's modulus": {"bar": "missed, with an error in a change of 20%, against a bar of 13% and 44% for predicting no change", "least_change_taken_as_resolved": "22%"}, "refractive index": {"bar": "missed, with an error in a change of 11%, against a bar of 3.5% and 22% for predicting no change", "least_change_taken_as_resolved": "13%"}, "mean bond length": {"bar": "missed, with an error in a change of 2.7% among films, against a bar of 2% and 22% for predicting no change", "least_change_taken_as_resolved": "4%"}, "mean coordination number": {"bar": "missed, with an error in a change of 13% (15% among films), against a bar of 10% and 69% for predicting no change", "least_change_taken_as_resolved": "17%"}}, "failed": {"Tauc gap, between like materials": "an error in a change of 29%, against a bar of 9% and 24% for predicting no change"}}, "atoms_in_the_cell": {"As": 50, "Se": 50}, "density_g_per_cm3": 4.454, "youngs_modulus_gpa": 16.594, "mean_coordination": 2.5, "mean_bond_length_angstrom": 2.444, "formation_energy_ev_per_atom": -0.008, "refractive_index": 2.993, "tauc_gap_ev": 1.437, "bulk_modulus_gpa": 12.922, "shear_modulus_gpa": 6.452, "hse06_gap_between_levels_at_gamma_ev": 1.61, "failures": ["It gave no response to a field. The electrons didn't reach self-consistency."], "structure_from_the_learned_potential": {"cubic_cell_side_angstrom": 14.263, "positions_angstrom": {"As": [[4.052, 10.994, 6.929], [2.288, 4.073, 10.178], [11.831, 6.741, 8.23], [5.004, 13.129, 2.478], [4.632, 2.332, 2.395], [10.274, 10.404, 2.486], [11.268, 13.834, 14.054], [2.027, 0.38, 4.283], [4.323, 4.371, 7.385], [8.006, 6.787, 12.467], [13.905, 9.579, 3.36], [11.172, 13.48, 7.828], [11.42, 2.503, 8.216], [4.137, 14.049, 13.359], [3.567, 3.931, 3.92], [5.493, 9.576, 3.821], [0.202, 1.963, 11.894], [6.417, 1.559, 7.672], [8.905, 6.014, 10.298], [9.393, 8.313, 9.469], [6.362, 13.232, 7.715], [1.382, 7.314, 11.569], [13.737, 8.852, 11.233], [0.025, 10.617, 12.941], [2.669, 8.98, 7.195], [6.001, 8.951, 0.332], [2.699, 14.007, 1.943], [12.095, 3.507, 3.216], [8.465, 11.272, 10.805], [4.785, 4.125, 9.827], [10.157, 8.22, 1.124], [10.94, 4.695, 11.164], [7.427, 5.955, 7.24], [9.128, 11.214, 6.199], [12.491, 7.35, 12.813], [12.884, 9.739, 6.824], [13.421, 0.446, 0.607], [13.597, 12.785, 2.188], [10.399, 13.569, 2.098], [10.742, 5.25, 0.547], [4.741, 7.336, 4.867], [2.475, 8.546, 13.458], [1.438, 11.707, 9.333], [5.628, 13.543, 11.372], [10.948, 5.789, 6.045], [5.456, 5.235, 0.756], [5.107, 1.711, 9.753], [0.577, 14.017, 12.963], [14.14, 6.401, 4.139], [9.931, 1.701, 14.025]], "Se": [[11.83, 3.153, 14.262], [10.352, 2.472, 10.442], [13.936, 7.612, 7.494], [2.439, 12.738, 7.397], [9.04, 9.597, 4.381], [8.725, 11.916, 1.477], [3.303, 5.315, 1.901], [1.789, 2.737, 13.626], [4.186, 2.026, 6.772], [6.754, 7.084, 1.692], [12.44, 8.71, 0.546], [6.862, 6.169, 4.894], [7.073, 12.08, 12.591], [9.195, 1.364, 2.054], [4.183, 9.568, 1.795], [9.845, 1.094, 7.061], [13.688, 5.042, 2.204], [12.845, 5.162, 9.695], [7.246, 9.307, 10.154], [1.487, 2.698, 3.774], [0.164, 5.958, 13.193], [0.355, 10.589, 5.459], [9.164, 4.329, 6.822], [2.019, 4.824, 7.895], [6.623, 3.629, 2.098], [13.071, 0.68, 8.12], [9.278, 8.764, 13.197], [3.694, 11.0, 4.568], [1.64, 1.747, 9.996], [13.93, 14.135, 4.174], [13.379, 11.212, 8.699], [10.08, 4.811, 2.84], [2.623, 9.584, 9.525], [6.807, 1.38, 11.461], [4.698, 7.915, 12.821], [11.186, 12.353, 5.628], [13.43, 12.499, 11.705], [3.948, 2.185, 12.901], [12.507, 4.021, 5.598], [1.523, 11.928, 1.817], [8.795, 7.948, 7.177], [6.021, 14.198, 0.552], [1.356, 7.928, 2.952], [4.924, 8.032, 7.172], [12.241, 7.957, 4.133], [8.652, 4.778, 13.673], [8.336, 13.012, 9.118], [2.413, 10.787, 12.522], [5.473, 0.717, 3.961], [7.487, 12.902, 5.562]]}}, "structure_relaxed_by_dft": {"cubic_cell_side_angstrom": 14.209, "positions_angstrom": {"As": [[4.068, 11.007, 7.02], [2.342, 4.102, 10.212], [11.858, 6.61, 8.223], [4.957, 13.086, 2.493], [4.595, 2.36, 2.405], [10.167, 10.315, 2.388], [11.188, 13.907, 14.059], [1.998, 0.365, 4.369], [4.378, 4.545, 7.413], [7.952, 6.718, 12.33], [13.894, 9.5, 3.341], [11.13, 13.282, 7.826], [11.401, 2.4, 8.267], [4.022, 14.02, 13.354], [3.532, 3.983, 3.932], [5.49, 9.622, 3.797], [0.173, 2.001, 11.895], [6.474, 1.764, 7.342], [9.005, 5.893, 10.235], [9.462, 8.219, 9.47], [6.251, 13.398, 7.229], [1.447, 7.281, 11.489], [13.752, 8.831, 11.19], [0.091, 10.569, 12.944], [2.742, 8.943, 7.22], [5.969, 8.986, 0.356], [2.622, 13.961, 2.008], [12.058, 3.449, 3.16], [8.085, 11.192, 10.585], [4.861, 4.147, 9.843], [10.082, 8.11, 1.065], [11.019, 4.647, 11.215], [7.449, 5.977, 7.166], [9.13, 11.207, 6.088], [12.475, 7.329, 12.749], [12.869, 9.621, 6.84], [13.357, 0.541, 0.739], [13.502, 12.749, 2.233], [10.291, 13.346, 2.119], [10.711, 5.312, 0.564], [4.757, 7.398, 4.834], [2.495, 8.52, 13.407], [1.451, 11.656, 9.38], [5.309, 13.515, 11.252], [10.952, 5.707, 6.012], [5.448, 5.242, 0.746], [5.204, 1.747, 9.501], [0.555, 14.007, 13.009], [14.137, 6.292, 4.093], [9.751, 1.749, 0.061]], "Se": [[11.725, 3.123, 0.085], [10.262, 2.474, 10.462], [13.953, 7.516, 7.504], [2.37, 12.709, 7.427], [8.994, 9.542, 4.337], [8.626, 11.758, 1.279], [3.266, 5.246, 1.801], [1.748, 2.76, 13.644], [4.178, 2.241, 6.641], [6.714, 7.111, 1.729], [12.327, 8.788, 0.473], [6.895, 6.202, 4.822], [6.524, 11.764, 12.316], [9.208, 1.258, 2.379], [4.137, 9.687, 1.769], [9.813, 1.012, 7.121], [13.624, 5.023, 2.117], [12.887, 5.044, 9.699], [7.208, 9.034, 10.067], [1.488, 2.692, 3.767], [0.196, 5.958, 13.153], [0.394, 10.467, 5.465], [9.124, 4.269, 6.77], [2.069, 4.945, 7.961], [6.619, 3.587, 2.024], [13.012, 0.511, 8.24], [9.176, 8.695, 13.107], [3.735, 11.091, 4.634], [1.637, 1.773, 10.002], [13.859, 14.075, 4.25], [13.343, 11.134, 8.699], [10.038, 4.779, 2.835], [2.685, 9.538, 9.571], [6.723, 1.285, 11.329], [4.7, 7.869, 12.794], [11.249, 12.255, 5.575], [13.365, 12.454, 11.776], [3.88, 2.212, 12.85], [12.502, 3.942, 5.55], [1.463, 11.851, 1.864], [8.927, 7.902, 7.134], [5.97, 14.087, 0.522], [1.4, 7.851, 2.92], [5.073, 8.156, 7.116], [12.242, 7.88, 4.142], [8.634, 4.791, 13.632], [7.987, 12.929, 8.871], [2.475, 10.794, 12.521], [5.451, 0.739, 3.963], [7.637, 12.959, 5.26]]}}, "run_times": ["melt and quench on a learned NEP in LAMMPS, and an anneal on PET-MAD-S 1.6, 6 runs (100 atoms): 823 to 1,149 s each on 4 vCPUs (AMD EPYC, Intel Xeon).", "r²SCAN+rVV10 relaxation in VASP, 6 runs (100 atoms): 485 to 2,136 s each on 16 vCPUs (AMD EPYC, Intel Xeon).", "r²SCAN response to a field in VASP, with no result, 2 runs: 115 to 6,590 s each on 16 vCPUs (AMD EPYC).", "r²SCAN+rVV10 elastic constants in VASP, 6 runs (100 atoms): 748 to 1,583 s each on 16 vCPUs (AMD EPYC, Intel Xeon).", "HSE06 levels in VASP, 4 runs (100 atoms): 157 to 289 s each on 16 vCPUs (AMD EPYC, Intel Xeon).", "r²SCAN optical spectrum in VASP, 4 runs (100 atoms): 380 to 680 s each on 16 vCPUs (AMD EPYC, Intel Xeon).", "r²SCAN response to a field in VASP, 2 runs (100 atoms): 2,269 to 2,383 s each on 16 vCPUs (AMD EPYC).", "r²SCAN+rVV10 force constants in VASP, 2 runs (100 atoms): 287 to 697 s each on 16 vCPUs (AMD EPYC)."]}